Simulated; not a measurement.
{"formula": "Tl2AgHg2Br8", "space_group": "C2/m", "property": "electric field gradients and quadrupole couplings", "method": {"name": "r²SCAN+rVV10", "program": "dft", "known_error": "These runs use's own PAW data, which differ from the ground state's."}, "notes": ["The gradients are for atoms at rest. Vzz is the tensor's principal value of largest size. A coupling is the size of eQVzz/h, for the isotope's tabulated quadrupole moment Q (Stone, IAEA, INDC(NDS)-0833, 2021). A site's number counts its element's sites in the structure's order.", "Spin–orbit coupling is left out, which can move the gradients at and beside Tl and Hg. In our tests it moved some heavy elements' by next to nothing, and Bi's in Bi₂Se₃ by over half.", "We haven't compared a gradient at Tl and Hg with measurement, so the known error doesn't cover it."], "caution": "Some of these results are doubtful; see the notes after them.", "values": {"sites": {"Tl": {"Vzz_1e21_V_per_m2": -2.71, "asymmetry": 0.88}, "Ag": {"Vzz_1e21_V_per_m2": 3.49, "asymmetry": 0.25}, "Hg": {"Vzz_1e21_V_per_m2": -49.1, "asymmetry": 0.21, "Vzz_axis": "towards a neighbouring Br", "isotope": "201Hg", "quadrupole_coupling_size_MHz": 460, "highest_NQR_line_MHz": 231}, "Br1": {"Vzz_1e21_V_per_m2": 44.0, "asymmetry": 0.1, "isotope": "79Br", "quadrupole_coupling_size_MHz": 328, "highest_NQR_line_MHz": 164}, "Br2": {"Vzz_1e21_V_per_m2": 46.9, "asymmetry": 0.08, "isotope": "79Br", "quadrupole_coupling_size_MHz": 350, "highest_NQR_line_MHz": 175}, "Br3": {"Vzz_1e21_V_per_m2": 25.5, "asymmetry": 0.28, "isotope": "79Br", "quadrupole_coupling_size_MHz": 190, "highest_NQR_line_MHz": 96.4}}}, "structure": {"cell": {"a": 11.828, "b": 7.01, "c": 9.848, "beta": 106.35}, "sites": [["Tl", "4i", 0.4014, 0, 0.1674], ["Ag", "2a", 0, 0, 0], ["Hg", "4i", 0.1385, 0, 0.3976], ["Br", "4i", 0.0784, 0, 0.7024], ["Br", "4i", 0.3535, 0, 0.5055], ["Br", "8j", 0.1484, 0.2555, 0.1315]], "relaxed_in": "r²SCAN+rVV10", "starting_structure": "a calculated one, made by putting other elements into a structure from the Materials Project or the Crystallography Open Database and relaxing it with the learned potential PET-OMat"}, "ground_state": {"method": "r²SCAN+rVV10", "program": "dft", "energy_above_hull_meV_per_atom": 10, "magnetic_order": "none"}, "notes_on_the_results": {"notes": ["At Tl, Ag, Br1, Br2 and Br3, a coarser mesh of k-points may change the gradient by up to a quarter, or by 0.04 × 10²¹ V/m² where it is small.", "Where the asymmetry is near 1, Vzz's sign and axis say little.", "The remaining notes are on the crystal's structure and ground state.", "The crystal's strongest bonds, judged by their lengths, formed layers before its relaxation, and now form a three-dimensional network.", "The ground state's Fermi level lies about 0.4 eV above a gap of about 0.6 eV, with 1 electron between them for every 13 atoms, and about 0.4 eV below a gap of about 1.3 eV, with 1 hole between them for every 13 atoms."]}, "run_times": {"this_property": ["r²SCAN+rVV10 single point with electric field gradients (13 atoms, 480 k-points): 84 s on 4 vCPUs (Intel Xeon).", "r²SCAN+rVV10 single point with electric field gradients on a coarser k-mesh as a check (13 atoms, 245 k-points): 70 s on 4 vCPUs (Intel Xeon).", "Together these used 10 vCPU-minutes."]}}